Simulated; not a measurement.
{"formula": "AgZn2In2", "space_group": "P4/mbm", "property": "plasma frequency and Fermi velocity", "method": {"name": "r²SCAN", "program": "The DFT code and BoltzTraP2 26.3.1", "known_error": "In our tests on 28 metals, its plasma frequencies missed the measured ones by 13% in the median and were mostly too high, most of all in the magnets Fe and FeSn, at 1.7 and 2.6 times the measured."}, "notes": ["BoltzTraP2 interpolated the bands from 1705 irreducible k-points. The sums over the Fermi surface are at 300 K, without spin–orbit coupling. The plasma frequency is Drude's, unscreened. All electrons are taken to have one mean free path λ, which isn't calculated. Correlations that make electrons heavier are left out."], "values": {"plasma_frequency_eV": 8.37, "rms_fermi_velocity_1e5_m_per_s": 13.3, "resistivity_times_mean_free_path_1e-16_ohm_m2": 9.59, "lowest_plasma_frequency_eV": 7.62, "highest_plasma_frequency_eV": 9.71, "resistivity_times_mean_free_path_along_best_axis_1e-16_ohm_m2": 7.31, "resistivity_times_mean_free_path_along_worst_axis_1e-16_ohm_m2": 11.4}, "structure": {"cell": {"a": 6.873, "c": 4.193}, "sites": [["Ag", "2a", 0, 0, 0], ["Zn", "4g", 0.1315, 0.6315, 0], ["In", "4h", 0.3257, 0.8257, 0.5]], "relaxed_in": "r²SCAN", "starting_structure": "a calculated one from the Alexandria database"}, "ground_state": {"method": "r²SCAN", "program": "dft", "energy_above_hull_meV_per_atom": 115, "magnetic_order": "none"}, "notes_on_the_results": {"notes": ["The plasma frequency is 7.62 eV in the ab plane and 9.71 along c, with a root mean square of 8.37. On their own k-mesh, these sums have 0.30 states per eV and atom at the Fermi level.", "The resistivity times λ is 11.4 × 10⁻¹⁶ Ω m² in the ab plane and 7.31 along c, with a harmonic mean of 9.59."]}, "run_times": {"this_property": ["r²SCAN single point with band energies (10 atoms, 216 k-points, bands at 48 k-points): 20 s on 4 vCPUs (Intel Xeon).", "r²SCAN single point with band energies, 9 runs (10 atoms, 216 k-points): from 5 s (bands at 115 k-points) to 35 s (bands at 320 k-points) on 16 vCPUs, summing to 3.6 min.", "BoltzTraP2, band interpolation and Boltzmann transport, 5 runs (10 atoms): from 15 s (7 bands, 48 irreducible k-points) to 34 s (8 bands, 1,705 irreducible k-points) on 4 vCPUs, summing to 95 s.", "Together these used 66 vCPU-minutes."]}}